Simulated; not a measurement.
{"formula": "ZrSnS2", "space_group": "P6_3/mmc", "property": "electric field gradients and quadrupole couplings", "method": {"name": "r²SCAN", "program": "dft", "known_error": "In our tests on 74 crystals, none a known magnet or with a U, 83 quadrupole couplings lay typically 10% from the measured ones, but small ones can be far off, and in four salts with nearly degenerate d orbitals Fe's Mössbauer splittings were mostly 1.6 to 3 times too large."}, "notes": ["The gradients are for atoms at rest. Vzz is the tensor's principal value of largest size. A coupling is the size of eQVzz/h, for the isotope's tabulated quadrupole moment Q (Stone, IAEA, INDC(NDS)-0833, 2021).", "Spin–orbit coupling is left out, which can move the gradients at and beside Sn. In our tests it moved some heavy elements' by next to nothing, and Bi's in Bi₂Se₃ by over half.", "The gradients are those of the magnetic state, whose order, uneven filling of the orbitals or slight distortion can give a site a gradient or an asymmetry that the structure's symmetry forbids. Where it makes a site's atoms differ, the largest is given. An NQR line leaves out the hyperfine field of that order, which would split it.", "The remaining notes are on the crystal's structure and ground state.", "r²SCAN can give a metal moments that are too large, or that the real one lacks, and can choose the wrong order."], "caution": "Some of these results are doubtful; see the notes after them.", "values": {"sites": {"Zr": {"Vzz_1e21_V_per_m2": -4.88, "asymmetry": 0.0, "isotope": "91Zr", "quadrupole_coupling_size_MHz": 20.8, "highest_NQR_line_MHz": 6.23}, "Sn": {"Vzz_1e21_V_per_m2": 12.6, "asymmetry": 0.0}, "S": {"Vzz_1e21_V_per_m2": 2.96, "asymmetry": 0.0, "Vzz_axis": "along c (towards a neighbouring Sn)", "isotope": "33S", "quadrupole_coupling_size_MHz": 4.97, "highest_NQR_line_MHz": 2.48}}}, "structure": {"cell": {"a": 3.529, "c": 17.553}, "sites": [["Zr", "2c", "1/3", "2/3", 0.25], ["Sn", "2a", 0, 0, 0], ["S", "4e", 0, 0, 0.1597]], "relaxed_in": "r²SCAN", "starting_structure": "a calculated one from the Alexandria database"}, "ground_state": {"method": "r²SCAN", "program": "dft", "energy_above_hull_meV_per_atom": 132, "magnetic_order": "ferromagnetic", "kind_of_order_is_decided_in_this_method": false}, "notes_on_the_results": {"notes": ["By Löwdin's projections, S's p orbital along the axis of Vzz holds 1.49 electrons, and the two across it 1.57 each on average. These counts move charge from anions to cations, so they compare only between sites with like neighbours, and to about 0.03 electron. In our tests an imbalance of under 0.2 electron followed the gradient poorly.", "At Zr and Sn, a coarser mesh of k-points may change the gradient by up to a quarter, or by 0.04 × 10²¹ V/m² where it is small.", "The remaining notes are on the crystal's structure and ground state.", "The magnetic order is undecided, since the lowest states are too close to rank with confidence."]}, "run_times": {"this_property": ["r²SCAN single point with electric field gradients, 2 runs (8 atoms, spin-polarised): 12 s (1,296 k-points) and 42 s (2,645 k-points) on 16 vCPUs.", "r²SCAN single point (8 atoms, 784 k-points, spin-polarised): 77 s on 4 vCPUs (Intel Xeon).", "Together these used 20 vCPU-minutes."]}}